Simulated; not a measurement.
{"property": "hyperfine couplings of a paramagnetic defect, as ESR and ENDOR would see them", "host": "β-Si₃N₄", "formula": "Si3N4", "defect": "Ge on a site of Si next to Mg on a site of Si", "symbol": "Ge_Si–Mg_Si", "charge": -1, "spin_S": "1/2", "method": "Every coupling is calculated by DFT, and not measured, in the plane-wave PAW program VASP 6.6.1 (a patched build), with the tensors as in Szász, Hornos, Marsman and Gali (Phys. Rev. B 88, 075202). Each is under its method's name: the screened hybrid HSE06; DD-PBE0, an unscreened hybrid with a share of 1/ε∞ = 0.248 of exact exchange (with ε∞ from r²SCAN in our DFT code); the meta-GGA r²SCAN; or the GGA PBEsol. With less exact exchange a trapped carrier tends to spread further. The cell has 168 sites, on r²SCAN's lattice from our DFT code, with the Γ point alone, a cutoff of 405 eV and the PAW files Ge_d_GW, Mg_pv, N and Si_GW. The starting structure and the spin came from an earlier search over sites, shapes and spins, in r²SCAN and HSE06 in our DFT code. HSE06 relaxed it at that spin, aiming at forces under 0.05 eV/Å. Each method was then made self-consistent at that one structure and spin, from HSE06's orbitals. The contact term includes VASP's perturbative term for the core's polarisation at N, which VASP finds with a GGA's potential in every method. It leaves out the frozen core's polarisation at Ge, Mg and Si. The calculation is scalar-relativistic, with no spin–orbit coupling, and so has no g shift and no orbital term. It has no vibrations either. Nuclear spins, moments and abundances are from EasySpin's table, after Stone (IAEA INDC(NDS)-0658 and 0650).", "lab_check": "For nuclei other than transition-metal guests' own, the method passed its check against 73 measured couplings of 45 centres: HSE06's median error in a coupling's size was 7%, with 65 within 30%. DD-PBE0's was 7%, r²SCAN's 10% and PBEsol's 19%. HSE06's median error in 16 measured quadrupole couplings' sizes was 8%, and 58 of 71 centres had the point group of their source's model. Signs weren't checked, and many of the measured values were read from abstracts or from others' tables. Another 8 measured centres have no finished calculation.", "known_error": "In tests in HSE06 on a few centres, the largest coupling of the atom with the most spin changed by up to 7% in a cell twice as large (5 centres, in SiC, AlN, Si₃N₄ and HfO₂), by up to 3% with a higher cutoff and finer grids (9 centres), and by under 1% when relaxed further (10). In the first two of those tests, weaker couplings changed by up to 11% and 6%. All of those were at the Γ point. For five more centres in smaller cells of InGaZnO₄, In₂O₃ and ZnO, three of them at a mean-value point, the higher cutoff and finer grids changed none by over 4%. In narrower gaps the spin reaches further, and the errors are larger: for Se⁺ in Si, in PBEsol, 512 sites on a mesh changed the nearest Si's coupling by about 20%, and a weaker one by over a factor of two. Each PAW file was tested on a few small radicals or free ions, against all-electron X2C in PySCF in the same functional, with the coupling's operator by our own code. Each isotope below has VASP's error in a for the worst test with s-like spin, and for the worst with pure p or d spin, whose a comes from polarisation alone, where there was such a test. Those errors are percentages of the all-electron HSE06 value, and a positive one lies on the side away from zero. With p or d spin, much of r²SCAN's and PBEsol's difference from HSE06 in a is this error in the core's treatment, so b and the atoms' spins compare the functionals more fairly. The field gradients weren't tested in that way. Quadrupole couplings of B, Zn, Ga, Ge and In may be somewhat off. Searching 61 defects again, with three times the random moves, found a lower state at 7 of their 183 stable charges (4%).", "definitions": "Couplings are for H = S·A·I, with the state's whole spin S, and include the sign of the isotope's magnetic moment. The isotropic part a is the contact term. The axial part b is half of the dipolar principal value of largest size, so an axial tensor has a + 2b along its axis and a − b across it. At g = 2, 28.0 MHz splits a line by 1 mT. Vzz is the electric field gradient's principal value of largest size, and η is |Vxx − Vyy|/|Vzz|. In the methods other than HSE06, b and Vzz are from the principal values whose axes lie nearest to HSE06's. An atom's spin is the net spin, in electrons, of all the space that is nearer to it than to any other atom, so a vacancy's is shared among its neighbours. The parts by angular momentum are those within its PAW sphere, which misses much of a diffuse orbital and can take in some of a neighbour's. Places are in Å from the defect's middle. They and the axes are in the Cartesian frame of the primitive cell below. A small v is a vacancy.", "structure_in_HSE06": {"in_words": "One Ge lies on a 4-fold site of Si, with 4 N at 1.81 to 1.82 Å. One Mg lies on a 4-fold site of Si, with 4 N at 1.92 to 2.00 Å. Those two atoms are 3.23 Å apart.", "atoms_as_element_x_y_z_spin": ["Ge -1.60 0.21 0.00 0.00", "Mg 1.60 -0.21 0.00 0.00", "N -1.60 1.17 -1.53 0.01", "N -1.60 1.17 1.53 0.01", "N -3.06 -0.88 0.00 0.00", "N -0.24 -1.00 0.00 0.77", "N 2.37 -0.77 1.66 0.01", "N 2.37 -0.77 -1.67 0.01", "N 1.18 1.67 0.00 0.00"]}, "spin_on_all_atoms_by_element": {"HSE06": {"Ge": 0.0, "Mg": 0.0, "N": 1.0, "Si": 0.0}, "DD-PBE0": {"Ge": 0.0, "Mg": 0.0, "N": 1.0, "Si": 0.0}, "r²SCAN": {"Ge": 0.0, "Mg": 0.0, "N": 1.01, "Si": 0.0}, "PBEsol": {"Ge": 0.0, "Mg": 0.0, "N": 0.99, "Si": 0.01}}, "isotopes": {"⁷³Ge": {"I": "9/2", "γ/2π_MHz/T": -1.49, "Q_barn": -0.19, "natural_abundance_percent": 7.73, "tests_on_radicals": {"with s-like spin": {"all_electron_a_in_HSE06_MHz": -209, "VASP's_error_percent": {"HSE06": -3, "r²SCAN": -4, "PBEsol": 0}}, "with pure p spin": {"all_electron_a_in_HSE06_MHz": -60.2, "VASP's_error_percent": {"HSE06": -12, "r²SCAN": -18, "PBEsol": 1}}, "VASP's_error_in_b_in_HSE06_percent": -1}}, "²⁵Mg": {"I": "5/2", "γ/2π_MHz/T": -2.608, "Q_barn": 0.199, "natural_abundance_percent": 10.0, "tests_on_radicals": {"with s-like spin": {"all_electron_a_in_HSE06_MHz": -177, "VASP's_error_percent": {"HSE06": 0, "r²SCAN": -6, "PBEsol": 0}}, "VASP's_error_in_b_in_HSE06_percent": 1}}, "¹⁴N": {"I": "1", "γ/2π_MHz/T": 3.078, "Q_barn": 0.02044, "natural_abundance_percent": 99.632, "tests_on_radicals": {"with s-like spin": {"all_electron_a_in_HSE06_MHz": 127, "VASP's_error_percent": {"HSE06": 2, "r²SCAN": 13, "PBEsol": 5}}, "with pure p spin": {"all_electron_a_in_HSE06_MHz": 26.2, "VASP's_error_percent": {"HSE06": 6, "r²SCAN": 67, "PBEsol": 22}}, "VASP's_error_in_b_in_HSE06_percent": 3}}, "²⁹Si": {"I": "1/2", "γ/2π_MHz/T": -8.465, "natural_abundance_percent": 4.6832, "tests_on_radicals": {"with s-like spin": {"all_electron_a_in_HSE06_MHz": -416, "VASP's_error_percent": {"HSE06": 1, "r²SCAN": -5, "PBEsol": 2}}, "with pure p spin": {"all_electron_a_in_HSE06_MHz": -145, "VASP's_error_percent": {"HSE06": 3, "r²SCAN": -15, "PBEsol": 8}}, "VASP's_error_in_b_in_HSE06_percent": -1}}}, "about_the_shells": "No symmetry was imposed on the runs. The approximate point group has those of the crystal's operations that keep the nearby atoms within 0.07 Å (0.2 Å in a flexible network, if its bonds match), and the main spins and their couplings within 15%, in HSE06 or on a mesh if one was run. Spins and tensors are averaged over it, since the supercell and its k-point often have less symmetry than the defect. Where they split like nuclei by more than that, the group found is too low. A shell is the nuclei of one element that lie about as far from the defect's middle and whose principal values match within about 5% of the largest, by symmetry or by chance. Its values are their mean, and its place, neighbours and axis are those of one of them. Only the defect's own atoms, those with the most spin and the most strongly coupled are given, and none that lies nearly as close to the defect's image in the next cell. The values are for one frozen structure, whose spin can be gathered on fewer atoms than ESR finds. A real centre that hops or tunnels between like distortions shows their average, and one on another of the host's sites may differ.", "approximate_point_group": "Cs", "shells": [{"nucleus": "⁷³Ge", "count": 1, "role": "the defect's own", "place_Å": "-1.60 0.21 0.00", "from_the_nearest_atom_with_the_most_spin_Å": 1.82, "neighbours": "4 N at 1.81 to 1.82 Å", "spin_on_each_atom": {"HSE06": -0.002, "DD-PBE0": -0.002, "r²SCAN": -0.003, "PBEsol": 0.001}, "spin_in_its_sphere_in_HSE06": {"s": -0.005, "p": -0.011, "d": 0.008}, "isotropic_a_MHz": {"HSE06": 15.4, "DD-PBE0": 15.3, "r²SCAN": 14.2, "PBEsol": 11.7}, "axial_b_MHz": {"HSE06": 0.52, "DD-PBE0": 0.53, "r²SCAN": 0.56, "PBEsol": 0.39}, "principal_values_in_HSE06_MHz": [16.4, 15.1, 14.6], "axis_of_b_in_HSE06": "0.88 -0.47 0.00", "quadrupole_coupling_eQVzz/h_MHz": {"HSE06": -11.7, "DD-PBE0": -11.7, "r²SCAN": -10.8, "PBEsol": -10.9}, "η_in_HSE06": 0.35}, {"nucleus": "²⁵Mg", "count": 1, "role": "the defect's own", "place_Å": "1.60 -0.21 0.00", "from_the_nearest_atom_with_the_most_spin_Å": 2.0, "neighbours": "4 N at 1.92 to 2.00 Å", "spin_on_each_atom": {"HSE06": -0.001, "DD-PBE0": -0.001, "r²SCAN": -0.002, "PBEsol": -0.001}, "spin_in_its_sphere_in_HSE06": {"s": -0.001, "p": -0.002}, "isotropic_a_MHz": {"HSE06": 2.88, "DD-PBE0": 2.87, "r²SCAN": 2.81, "PBEsol": 2.33}, "axial_b_MHz": {"HSE06": -0.18, "DD-PBE0": -0.18, "r²SCAN": -0.14, "PBEsol": -0.15}, "principal_values_in_HSE06_MHz": [3.09, 3.02, 2.51], "axis_of_b_in_HSE06": "0.93 0.38 0.00", "quadrupole_coupling_eQVzz/h_MHz": {"HSE06": 10.1, "DD-PBE0": 10.0, "r²SCAN": 9.66, "PBEsol": 8.42}, "η_in_HSE06": 0.62}, {"nucleus": "¹⁴N", "count": 1, "role": "the one with the most spin in HSE06", "place_Å": "-0.24 -1.00 0.00", "neighbours": "1 Si at 1.73 Å, 1 Ge at 1.82 Å and 1 Mg at 2.00 Å", "spin_on_each_atom": {"HSE06": 0.766, "DD-PBE0": 0.769, "r²SCAN": 0.717, "PBEsol": 0.585}, "spin_in_its_sphere_in_HSE06": {"s": 0.019, "p": 0.505}, "isotropic_a_MHz": {"HSE06": 25.4, "DD-PBE0": 24.9, "r²SCAN": 46.1, "PBEsol": 15.3}, "core's_part_of_a_in_HSE06_MHz": -36.7, "axial_b_MHz": {"HSE06": 37.0, "DD-PBE0": 37.1, "r²SCAN": 35.4, "PBEsol": 28.1}, "principal_values_in_HSE06_MHz": [99.4, -11.9, -11.4], "axis_of_b_in_HSE06": "0.00 0.00 1.00", "quadrupole_coupling_eQVzz/h_MHz": {"HSE06": 4.58, "DD-PBE0": 4.61, "r²SCAN": 4.16, "PBEsol": 3.06}, "η_in_HSE06": 0.94}, {"nucleus": "²⁹Si", "count": 1, "place_Å": "-0.38 -2.73 0.00", "from_the_nearest_atom_with_the_most_spin_Å": 1.73, "neighbours": "4 N at 1.72 to 1.73 Å", "spin_on_each_atom": {"HSE06": 0.005, "DD-PBE0": 0.005, "r²SCAN": 0.002, "PBEsol": 0.006}, "spin_in_its_sphere_in_HSE06": {"s": -0.003, "p": -0.007, "d": 0.008}, "isotropic_a_MHz": {"HSE06": 29.0, "DD-PBE0": 28.9, "r²SCAN": 28.2, "PBEsol": 21.0}, "axial_b_MHz": {"HSE06": 0.37, "DD-PBE0": 0.37, "r²SCAN": 0.36, "PBEsol": 0.45}, "principal_values_in_HSE06_MHz": [29.7, 28.8, 28.4], "axis_of_b_in_HSE06": "0.87 -0.50 0.00"}, {"nucleus": "¹⁴N", "count": 2, "place_Å": "-0.16 -0.88 -2.84", "from_the_nearest_atom_with_the_most_spin_Å": 2.85, "neighbours": "3 Si at 1.74 to 1.77 Å", "spin_on_each_atom": {"HSE06": 0.075, "DD-PBE0": 0.075, "r²SCAN": 0.086, "PBEsol": 0.095}, "spin_in_its_sphere_in_HSE06": {"s": 0.003, "p": 0.056}, "isotropic_a_MHz": {"HSE06": 5.81, "DD-PBE0": 5.74, "r²SCAN": 7.53, "PBEsol": 4.04}, "core's_part_of_a_in_HSE06_MHz": -4.24, "axial_b_MHz": {"HSE06": 4.41, "DD-PBE0": 4.38, "r²SCAN": 4.96, "PBEsol": 5.08}, "principal_values_in_HSE06_MHz": [14.6, 1.4, 1.39], "axis_of_b_in_HSE06": "-0.01 0.00 1.00", "quadrupole_coupling_eQVzz/h_MHz": {"HSE06": -1.57, "DD-PBE0": -1.58, "r²SCAN": -1.48, "PBEsol": -1.32}, "η_in_HSE06": 0.1}, {"nucleus": "²⁹Si", "count": 2, "place_Å": "-1.54 0.16 -2.92", "from_the_nearest_atom_with_the_most_spin_Å": 3.41, "neighbours": "4 N at 1.72 to 1.74 Å", "spin_on_each_atom": {"HSE06": 0.0, "DD-PBE0": 0.0, "r²SCAN": 0.0, "PBEsol": 0.001}, "spin_in_its_sphere_in_HSE06": {"p": -0.001, "d": 0.001}, "isotropic_a_MHz": {"HSE06": 3.66, "DD-PBE0": 3.62, "r²SCAN": 4.23, "PBEsol": 3.83}, "axial_b_MHz": {"HSE06": -0.43, "DD-PBE0": -0.43, "r²SCAN": -0.43, "PBEsol": -0.37}, "principal_values_in_HSE06_MHz": [4.13, 4.06, 2.8], "axis_of_b_in_HSE06": "0.44 -0.36 0.82"}, {"nucleus": "²⁹Si", "count": 2, "place_Å": "1.48 -0.20 -2.93", "from_the_nearest_atom_with_the_most_spin_Å": 3.48, "neighbours": "4 N at 1.65 to 1.77 Å", "spin_on_each_atom": {"HSE06": 0.0, "DD-PBE0": 0.0, "r²SCAN": 0.0, "PBEsol": 0.002}, "spin_in_its_sphere_in_HSE06": {"p": -0.001, "d": 0.001}, "isotropic_a_MHz": {"HSE06": 3.24, "DD-PBE0": 3.2, "r²SCAN": 3.99, "PBEsol": 3.73}, "axial_b_MHz": {"HSE06": -0.44, "DD-PBE0": -0.44, "r²SCAN": -0.44, "PBEsol": -0.39}, "principal_values_in_HSE06_MHz": [3.73, 3.63, 2.36], "axis_of_b_in_HSE06": "-0.55 -0.26 0.79"}, {"nucleus": "²⁹Si", "count": 2, "place_Å": "-0.36 -2.61 -2.90", "from_the_nearest_atom_with_the_most_spin_Å": 3.31, "neighbours": "4 N at 1.73 to 1.74 Å", "spin_on_each_atom": {"HSE06": 0.0, "DD-PBE0": 0.0, "r²SCAN": 0.0, "PBEsol": 0.001}, "spin_in_its_sphere_in_HSE06": {"d": 0.001}, "isotropic_a_MHz": {"HSE06": 3.02, "DD-PBE0": 2.97, "r²SCAN": 3.69, "PBEsol": 3.58}, "axial_b_MHz": {"HSE06": -0.57, "DD-PBE0": -0.58, "r²SCAN": -0.58, "PBEsol": -0.48}, "principal_values_in_HSE06_MHz": [3.65, 3.53, 1.87], "axis_of_b_in_HSE06": "-0.07 0.54 0.84"}], "agreement_between_methods": {"about": "Each is against HSE06. The overlap is 1 − Σ|s − s′|/Σ(|s| + |s′|) over all atoms, and is 1 where their spins are the same. The counts and the mean are over the shells above that have a principal value of 5 MHz or more in HSE06, and the mean is of the changes' sizes, in the principal value whose axis lies nearest to that of HSE06's largest. DD-PBE0 has nearly HSE06's share of exact exchange in this host, so their agreement is little test.", "DD-PBE0": {"overlap_of_the_atoms'_spins": 1.0, "shells_with_the_same_sign_of_a": "4 of 4", "same_strongest_shell": true, "mean_change_in_the_largest_principal_value_percent": 0}, "r²SCAN": {"overlap_of_the_atoms'_spins": 0.94, "shells_with_the_same_sign_of_a": "4 of 4", "same_strongest_shell": true, "mean_change_in_the_largest_principal_value_percent": 11}, "PBEsol": {"overlap_of_the_atoms'_spins": 0.82, "shells_with_the_same_sign_of_a": "4 of 4", "same_strongest_shell": true, "mean_change_in_the_largest_principal_value_percent": 20}}, "host_crystal": {"space_group": "P6_3/m", "primitive_cell_Å": ["0.0000 0.0000 -2.9061", "3.8027 -6.5865 0.0000", "-7.6055 0.0000 0.0000"], "supercell_matrix": [[0, 2, 1], [0, 1, -1], [-4, -1, 0]], "nearest_image_Å": 13.2}, "run_times": ["a rough start in PBEsol or PBEsol+U, an HSE06 relaxation, and the couplings in HSE06 and then in the three other methods, in VASP (168 atoms): 4,098 s on 16 vCPUs (Intel Xeon)."]}